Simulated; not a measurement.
{"formula": "ThAs2", "space_group": "P4/nmm", "property": "electric field gradients and quadrupole couplings", "method": {"name": "r²SCAN", "program": "dft", "known_error": "In our tests on 74 crystals, 83 quadrupole couplings of various elements lay typically 10% from the measured ones, and within 25% four times in five, though small ones can be far off."}, "notes": ["The gradients are for atoms at rest. Vzz is the tensor's principal value of largest size. A coupling is the size of eQVzz/h, for the isotope's tabulated quadrupole moment Q (Stone, IAEA, INDC(NDS)-0833, 2021). A site's number counts its element's sites in the structure's order.", "Spin–orbit coupling is left out, which can move the gradients at and beside Th. In our tests it moved some heavy elements' by next to nothing, and Bi's in Bi₂Se₃ by over half.", "We haven't compared a gradient at Th with measurement, so the known error doesn't cover it.", "The remaining notes are on the crystal's structure and ground state.", "A real form can lie above another if it is made at high pressure or temperature. DFT can also misrank two forms, as r²SCAN puts rutile above anatase, and hcp Co above bcc."], "caution": "Some of these results are doubtful; see the notes after them.", "structure": {"origin_choice": 2, "cell": {"a": 4.107, "c": 8.612}, "sites": [["Th", "2c", 0.25, 0.25, 0.282], ["As", "2a", 0.75, 0.25, 0], ["As", "2c", 0.25, 0.25, 0.637]], "relaxed_in": "r²SCAN", "starting_structure": "a measured one from the Crystallography Open Database"}, "values": {"sites": {"Th": {"Vzz_1e21_V_per_m2": 12.2, "asymmetry": 0.0, "isotope": "229Th", "quadrupole_coupling_size_MHz": 920, "highest_NQR_line_MHz": 276}, "As1": {"Vzz_1e21_V_per_m2": -27.5, "asymmetry": 0.0, "Vzz_axis": "along c", "isotope": "75As", "quadrupole_coupling_size_MHz": 206, "highest_NQR_line_MHz": 103}, "As2": {"Vzz_1e21_V_per_m2": 8.24, "asymmetry": 0.0, "Vzz_axis": "along c (towards a neighbouring Th)", "isotope": "75As", "quadrupole_coupling_size_MHz": 62.0, "highest_NQR_line_MHz": 31.0}}}, "ground_state": {"method": "r²SCAN", "program": "dft", "energy_above_hull_meV_per_atom": 14, "magnetic_order": "none"}, "notes_on_the_results": {"notes": ["By Löwdin's projections, As1's p orbital along the axis of Vzz holds 1.35 electrons, and the two across it 1.01 each on average; As2's p orbital along the axis of Vzz holds 1.21 electrons, and the two across it 1.28 each on average. These counts move charge from anions to cations, so they compare only between sites with like neighbours, and to about 0.03 electron. In our tests such counts followed large changes of a gradient, but not always those of about 10%.", "At Th, a coarser mesh of k-points may change the gradient by up to a quarter, or by 0.04 × 10²¹ V/m² where it is small.", "The remaining notes are on the crystal's structure and ground state.", "The crystal lies 14 meV per atom above another structure of this formula, one built by analogy with a form of ThP₂, in space group Pnma."]}, "run_times": {"this_property": ["r²SCAN single point with electric field gradients (6 atoms, 2,700 k-points): 13 s on 16 vCPUs (AMD EPYC).", "r²SCAN single point with electric field gradients (6 atoms, 1,210 k-points): 23 s on 4 vCPUs (AMD EPYC).", "r²SCAN single point (6 atoms, 576 k-points): 17 s on 4 vCPUs (AMD EPYC).", "Together these used 6.1 vCPU-minutes."]}}